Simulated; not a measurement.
{"subject": "A step of wet etching: the Si–Si bond of SiF₃–SiH₂F, attacked in water by HF, with 3 further water molecules", "context": "The cluster is a free molecule that stands for one site of silicon, with no lattice to hold it. The etchant is met in dilute HF. Clusters and etchants are crossed systematically, so this needn't be a workable etch, and one step's rate isn't a film's etch rate.", "cluster_smiles": "F[Si:1](F)(F)[SiH2:2]F", "etchant_smiles": "[FH:3]", "numbered_atoms": "1 is the centre, 2 leaves it, and 3 or an atom like it attacks. Protons on N, O, S and halogens are free to move, so the names are of the starting forms.", "total_charge": 0, "method": {"search": "A learned potential (OrbMol-v2), with a correction for the solvent that we fitted to DFT, searched at random for the complexes, intermediates and saddles, with protons passing directly or by way of the other molecules. It kept only paths on which the named etchant breaks the named bond, though a water may bind the centre too, and which leave the cluster's other bonds whole. So an attack by another of the molecules, on another bond or on a capping group may be faster. Most of that search ran on a quicker network that we taught to copy the potential, which then refined the lowest. All structures are closed shells, so no path by way of radicals, or of the solid's own electrons and holes, was searched.", "structures_and_vibrations": "B3LYP-D4 in PySCF, in a C-PCM continuum of water with SMD's radii (but at least 2 Å for metals), then converged the lowest candidates, followed each saddle downhill to both its ends by relaxations in short steps, and gave the vibrations, by differences of its forces. Its basis is def2-SVP on H to F, and def2-TZVP on heavier atoms without the main groups' f functions, with diffuse functions on N, chalcogens and halogens. Every structure, vibration and energy here is from DFT or beyond. ", "energies": "Final energies are single points by PySCF, in the def2-TZVPD basis with density fitting, in SMD's continuum of water at 25 °C, with SMD18's radii for Br and I and at least 2 Å for each metal. Elements past Kr have def2's scalar-relativistic core potentials, and there is no other relativity, no spin–orbit coupling and no counterpoise correction. The second continuum is C-PCM, with 1.2 times the van der Waals radii (1.32 Å for H, and at least 2.4 Å for metals) and no surface tensions. The values in a vacuum are on the same structures. There most ions with two or more negative charges don't bind their last electrons, which only the basis holds in. CCSD(T) is a composite estimate of its basis limit in a vacuum, with ωB97M-V's solvation energy added: Hartree–Fock in quadruple zeta, MP2's correlation extrapolated from triple and quadruple zeta (both by PySCF), and Psi4's DLPNO-CCSD(T) less its local MP2 in triple zeta, with its normal cut-offs, but for a tight one on pairs and looser ones on triples. The bases are jun-cc-pV(n+d)Z for H, B to F and Al to Cl, cc-pwCVnZ for the d block, and aug-cc-pwCVnZ less its highest diffuse shell for the heavier p block, with core potentials from Cu on. The d block's outer cores and the heavier p block's d shells are correlated, and other cores are frozen. On 14 small reactions of ours, the local approximation was 0.014 eV (0.6% of their mean size) from canonical CCSD(T) on average, and at most 0.04 eV (3%), and bound every complex a little too weakly.", "charges_and_bond_orders": "Charges, Wiberg's bond orders (both in intrinsic atomic orbitals) and frontier levels are ωB97M-V's in SMD. Atoms are numbered by their lines in that point's own structure, and angles are in degrees.", "free_energies": "A free energy adds to each method's energy the zero-point and thermal terms of a rigid rotor and harmonic oscillator, with Grimme's free-rotor entropy for soft modes, at 1 mol/L. Each state is the lowest arrangement that was found for it, with no symmetry number or entropy of conformers, so values are for one bond. Changes of conformer and of hydrogen bonds, the moves of protons away from an intermediate's centre or within the reactants' and products' complexes, and a metal's uptake of water are all taken to be fast.", "barriers_and_rates": "The barrier is the largest rise in free energy along the path, from the separate reactants, their complex, or any intermediate that is reached before that rise's top. B3LYP-D4, with estimated thermal terms, judges which minima off the path are so reached. But where such a minimum seemed deep enough to raise the barrier, and its way in lay within about 30 kJ/mol of that top, ωB97M-V at 25 °C settles it for all methods. Every method's barrier is along the path that is lowest by ωB97M-V, which needn't be its own lowest. Rates are Eyring's, with no tunnelling or recrossing. The continuum is that of pure water at 25 °C at every temperature, which is a rough stand-in for a hot or concentrated bath, and its own entropy is counted in the energy. Bringing molecules together costs a gas's entropy here, so a barrier from the separate reactants probably grows too fast with temperature, by roughly 15 kJ/mol in 100 K, and these rates give no reliable activation energy."}, "known_errors": "These calculations missed their check against measurements, in every method. On 31 measured rates of molecules in water, ωB97M-V's barriers are 13 kJ/mol (17%) off on average, which is over a hundredfold in rate. It orders 49 of 53 clearly different pairs of molecules' rates rightly, but its differences are about as far off as the measured ones are large. Against 19 etch rates of Si, Ge and their compounds, each taken as one site's barrier, it's 27 kJ/mol (30%) off, and orders only 16 of 21 clear pairs rightly, so it doesn't predict selectivities. Its 22 activation energies are 30 kJ/mol (51%) too low on average. No molecule tested an oxidation, fluoride's attack on Si, or any bond of Si or Ge but Si–O, and nothing tested HfO₂, ZrO₂, a low-k film or any III–V compound but AlN. For Si–Si and Si–H bonds, ωB97M-V's barriers are 4 kJ/mol (5%) off on average against five etch rates of silicon, in baths with no oxidant. In our own tests, three new searches in place of the one, with an earlier and less thorough way of following them up, moved 102 barriers by 4 kJ/mol (6%) on average, 13 of them by over 10, and by at most 26. Converging and vibrating the structures again in a triple-zeta basis on every atom moved 21 smaller cases' barriers by 1.2 kJ/mol (1.4%) on average, and by at most 4. The forces leave out the grid's response. Adding it, on a finer grid, moved 34 structures' free energies by 0.3 kJ/mol on average (0.4% of a typical barrier), and by at most 3.", "separate_reactants": {"about": "The zero of every level is the cluster alone at 1 mol/L, and the etchant together with its waters at 1 mol/L, each in the continuum.", "cluster": {"centre": "Si3", "centre's_charge": 1.68, "centre's_neighbours": [{"atoms": "Si3–Si2", "group": "SiH₂(F), which leaves", "length_ang": 2.347, "bond_order": 0.89, "charge": 0.9}, {"atoms": "Si3–F4", "group": "F", "length_ang": 1.599, "bond_order": 0.65, "charge": -0.57, "hydrogen_bonds_accepted": 0, "angle_from_the_leaving_atom": 113}, {"atoms": "Si3–F5", "group": "F", "length_ang": 1.599, "bond_order": 0.65, "charge": -0.57, "hydrogen_bonds_accepted": 0, "angle_from_the_leaving_atom": 112}, {"atoms": "Si3–F6", "group": "F", "length_ang": 1.599, "bond_order": 0.65, "charge": -0.57, "hydrogen_bonds_accepted": 0, "angle_from_the_leaving_atom": 113}], "highest_filled_eV": -11.337, "lowest_empty_eV": 0.451}, "etchant_with_its_waters": {"molecules": "HF + 3 H₂O", "highest_filled_eV": -11.694}}, "mechanism": "associative: the centre takes a new group, and the bond breaks afterwards", "lowest_path_found": [{"point": "the reactants' complex", "molecules": "Si₂H₂F₄ + HF + 3 H₂O", "free_energy_at_25_C_kJ_per_mol": {"ωB97M-V": 5.6, "PBE0-D3(BJ)": 14.6, "r²SCAN-D4": 9.3, "LC-ωPBE-D3(BJ)": 10.8, "CCSD(T)": 13.0, "ωB97M-V in C-PCM": 8.4}, "energy_without_thermal_terms_by_ωB97M-V_kJ_per_mol": -48.5, "centre": "Si2", "centre's_charge": 1.63, "centre's_neighbours": [{"atoms": "Si2–Si5", "group": "SiH₂(F), which leaves", "length_ang": 2.319, "bond_order": 0.9, "charge": 0.87}, {"atoms": "Si2–F1", "group": "F", "length_ang": 1.613, "bond_order": 0.62, "charge": -0.59, "hydrogen_bonds_accepted": 0, "angle_from_the_leaving_atom": 111}, {"atoms": "Si2–F3", "group": "F", "length_ang": 1.604, "bond_order": 0.64, "charge": -0.58, "hydrogen_bonds_accepted": 0, "angle_from_the_leaving_atom": 118}, {"atoms": "Si2–F4", "group": "F", "length_ang": 1.609, "bond_order": 0.63, "charge": -0.58, "hydrogen_bonds_accepted": 0, "angle_from_the_leaving_atom": 115}]}, {"point": "saddle 1", "what": "Between the two ends of its descents, Si2–F7 forms, Si2–O9 forms and H18 moves from F7 to O10.", "unstable_mode_per_cm": "166i", "that_mode_mostly_changes": ["Si2–F7", "F7–H18", "O10–H18"], "free_energy_at_25_C_kJ_per_mol": {"ωB97M-V": 31.1, "PBE0-D3(BJ)": 40.5, "r²SCAN-D4": 29.7, "LC-ωPBE-D3(BJ)": 34.9, "CCSD(T)": 49.8, "ωB97M-V in C-PCM": 43.9}, "energy_without_thermal_terms_by_ωB97M-V_kJ_per_mol": -25.8, "centre": "Si2", "centre's_charge": 1.61, "centre's_neighbours": [{"atoms": "Si2–Si5", "group": "SiH₂(F), which leaves", "length_ang": 2.331, "bond_order": 0.87, "charge": 0.82}, {"atoms": "Si2–F1", "group": "F", "length_ang": 1.64, "bond_order": 0.58, "charge": -0.6, "hydrogen_bonds_accepted": 0, "angle_from_the_leaving_atom": 150}, {"atoms": "Si2–F3", "group": "F", "length_ang": 1.671, "bond_order": 0.54, "charge": -0.63, "hydrogen_bonds_accepted": 0, "angle_from_the_leaving_atom": 95}, {"atoms": "Si2–F4", "group": "F", "length_ang": 1.643, "bond_order": 0.57, "charge": -0.61, "hydrogen_bonds_accepted": 0, "angle_from_the_leaving_atom": 108}, {"atoms": "Si2–F7", "group": "F", "length_ang": 2.289, "bond_order": 0.17, "charge": -0.58, "hydrogen_bonds_accepted": 1, "angle_from_the_leaving_atom": 70}, {"atoms": "Si2–O9", "group": "OH₂", "length_ang": 2.045, "bond_order": 0.32, "charge": -0.7, "hydrogen_bonds_accepted": 0, "angle_from_the_leaving_atom": 89}], "other_changing_bonds": [{"atoms": "F7–H18", "length_ang": 1.167, "bond_order": 0.38}, {"atoms": "O10–H18", "length_ang": 1.18, "bond_order": 0.44}]}, {"point": "intermediate 1", "what": "an adduct", "molecules": "Si₂H₄OF₅⁻ + H₃O⁺ + H₂O", "free_energy_at_25_C_kJ_per_mol": {"ωB97M-V": 18.2, "PBE0-D3(BJ)": 28.9, "r²SCAN-D4": 15.5, "LC-ωPBE-D3(BJ)": 21.4, "CCSD(T)": 35.7, "ωB97M-V in C-PCM": 40.1}, "energy_without_thermal_terms_by_ωB97M-V_kJ_per_mol": -47.8, "centre": "Si2", "centre's_charge": 1.64, "centre's_neighbours": [{"atoms": "Si2–Si5", "group": "SiH₂(F), which leaves", "length_ang": 2.36, "bond_order": 0.83, "charge": 0.76}, {"atoms": "Si2–F1", "group": "F", "length_ang": 1.688, "bond_order": 0.51, "charge": -0.64, "hydrogen_bonds_accepted": 0, "angle_from_the_leaving_atom": 98}, {"atoms": "Si2–F3", "group": "F", "length_ang": 1.745, "bond_order": 0.45, "charge": -0.6, "hydrogen_bonds_accepted": 1, "angle_from_the_leaving_atom": 96}, {"atoms": "Si2–F4", "group": "F", "length_ang": 1.721, "bond_order": 0.47, "charge": -0.61, "hydrogen_bonds_accepted": 1, "angle_from_the_leaving_atom": 96}, {"atoms": "Si2–F7", "group": "F", "length_ang": 1.698, "bond_order": 0.5, "charge": -0.64, "hydrogen_bonds_accepted": 0, "angle_from_the_leaving_atom": 92}, {"atoms": "Si2–O8", "group": "OH₂", "length_ang": 1.988, "bond_order": 0.34, "charge": -0.66, "hydrogen_bonds_accepted": 0, "angle_from_the_leaving_atom": 178}]}, {"point": "saddle 2", "what": "Between the two ends of its descents, Si2–Si5 breaks and H16 moves from O9 to Si5.", "unstable_mode_per_cm": "267i", "that_mode_mostly_changes": ["Si5–H16", "O9–H16", "Si2–Si5"], "free_energy_at_25_C_kJ_per_mol": {"ωB97M-V": 90.3, "PBE0-D3(BJ)": 99.1, "r²SCAN-D4": 81.5, "LC-ωPBE-D3(BJ)": 105.4, "CCSD(T)": 111.3, "ωB97M-V in C-PCM": 111.6}, "energy_without_thermal_terms_by_ωB97M-V_kJ_per_mol": 31.2, "centre": "Si2", "centre's_charge": 1.97, "centre's_neighbours": [{"atoms": "Si2–Si5", "group": "SiH₂(F), which leaves", "length_ang": 3.045, "bond_order": 0.25, "charge": 0.47}, {"atoms": "Si2–F1", "group": "F", "length_ang": 1.653, "bond_order": 0.55, "charge": -0.6, "hydrogen_bonds_accepted": 0, "angle_from_the_leaving_atom": 70}, {"atoms": "Si2–F3", "group": "F", "length_ang": 1.648, "bond_order": 0.57, "charge": -0.61, "hydrogen_bonds_accepted": 0, "angle_from_the_leaving_atom": 80}, {"atoms": "Si2–F4", "group": "F", "length_ang": 1.635, "bond_order": 0.58, "charge": -0.61, "hydrogen_bonds_accepted": 0, "angle_from_the_leaving_atom": 167}, {"atoms": "Si2–F7", "group": "F", "length_ang": 1.648, "bond_order": 0.56, "charge": -0.61, "hydrogen_bonds_accepted": 0, "angle_from_the_leaving_atom": 96}, {"atoms": "Si2–O8", "group": "OH₂", "length_ang": 1.85, "bond_order": 0.43, "charge": -0.68, "hydrogen_bonds_accepted": 0, "angle_from_the_leaving_atom": 87}], "other_changing_bonds": [{"atoms": "Si5–H16", "length_ang": 2.031, "bond_order": 0.31}, {"atoms": "O9–H16", "length_ang": 1.097, "bond_order": 0.54}]}, {"point": "the products' complex", "molecules": "SiH₄O₂F₄ + SiH₃F + H₂O", "free_energy_at_25_C_kJ_per_mol": {"ωB97M-V": -130.2, "PBE0-D3(BJ)": -97.2, "r²SCAN-D4": -122.6, "LC-ωPBE-D3(BJ)": -113.3, "CCSD(T)": -122.8, "ωB97M-V in C-PCM": -122.8}, "energy_without_thermal_terms_by_ωB97M-V_kJ_per_mol": -190.0, "centre": "Si2", "centre's_charge": 2.02, "centre's_neighbours": [{"atoms": "Si2–Si5", "group": "SiH₃(F), which leaves", "length_ang": 4.41, "bond_order": 0, "charge": 1.09}, {"atoms": "Si2–F1", "group": "F", "length_ang": 1.665, "bond_order": 0.55, "charge": -0.63, "hydrogen_bonds_accepted": 0}, {"atoms": "Si2–F3", "group": "F", "length_ang": 1.665, "bond_order": 0.54, "charge": -0.63, "hydrogen_bonds_accepted": 0}, {"atoms": "Si2–F4", "group": "F", "length_ang": 1.661, "bond_order": 0.56, "charge": -0.63, "hydrogen_bonds_accepted": 0}, {"atoms": "Si2–F7", "group": "F", "length_ang": 1.667, "bond_order": 0.53, "charge": -0.62, "hydrogen_bonds_accepted": 0}, {"atoms": "Si2–O8", "group": "OH₂", "length_ang": 1.866, "bond_order": 0.41, "charge": -0.7, "hydrogen_bonds_accepted": 0}, {"atoms": "Si2–O10", "group": "OH₂", "length_ang": 1.929, "bond_order": 0.36, "charge": -0.67, "hydrogen_bonds_accepted": 0}]}], "barrier": {"at_25_C_kJ_per_mol": {"ωB97M-V": 100.2, "PBE0-D3(BJ)": 106.1, "r²SCAN-D4": 95.4, "LC-ωPBE-D3(BJ)": 112.3, "CCSD(T)": 111.3, "ωB97M-V in C-PCM": 111.6}, "range_over_the_methods_kJ_per_mol": 16.9, "that_range_as_percent_of_ωB97M-V's_barrier": 17, "by_ωB97M-V_it_runs": "from intermediate 2, a side well that is reached more easily than that top, to saddle 2", "its_parts_by_ωB97M-V_kJ_per_mol": {"energy_in_a_vacuum": 200.7, "the_continuum": -97.5, "zero_point_energy": -6.0, "thermal_enthalpy": -3.2, "minus_T_times_entropy": 6.2}, "the_same_rise_by_the_structures'_B3LYP-D4_kJ_per_mol": 118.8}, "rates": [{"celsius": 25, "barrier_by_ωB97M-V_kJ_per_mol": 100.2, "log10_of_the_rate_per_second_with_1_mol_per_L_of_etchant": {"ωB97M-V": -4.8, "PBE0-D3(BJ)": -5.8, "r²SCAN-D4": -3.9, "LC-ωPBE-D3(BJ)": -6.9, "CCSD(T)": -6.7, "ωB97M-V in C-PCM": -6.8}, "log10_of_the_dilute_rate_constant_from_the_separate_reactants_by_ωB97M-V_L_per_mol_s": -3.0}, {"celsius": 80, "barrier_by_ωB97M-V_kJ_per_mol": 101.1, "log10_of_the_rate_per_second_with_1_mol_per_L_of_etchant": {"ωB97M-V": -2.1, "PBE0-D3(BJ)": -3.4, "r²SCAN-D4": -1.4, "LC-ωPBE-D3(BJ)": -4.3, "CCSD(T)": -5.2, "ωB97M-V in C-PCM": -5.2}}], "another_path": {"mechanism": "associative: the centre takes a new group, and the bond breaks afterwards", "points": ["the reactants' complex", {"point": "saddle 3", "what": "Between the two ends of its descents, Si2–F7 forms and H13 moves from F7 to O10.", "unstable_mode_per_cm": "171i", "that_mode_mostly_changes": ["Si2–F7", "F7–H13"], "free_energy_at_25_C_kJ_per_mol": {"ωB97M-V": 14.2, "PBE0-D3(BJ)": 23.2, "r²SCAN-D4": 13.2, "LC-ωPBE-D3(BJ)": 18.6, "CCSD(T)": 28.3, "ωB97M-V in C-PCM": 26.6}, "energy_without_thermal_terms_by_ωB97M-V_kJ_per_mol": -38.0, "centre": "Si2", "centre's_charge": 1.63, "centre's_neighbours": [{"atoms": "Si2–Si5", "group": "SiH₂(F), which leaves", "length_ang": 2.306, "bond_order": 0.9, "charge": 0.86}, {"atoms": "Si2–F1", "group": "F", "length_ang": 1.612, "bond_order": 0.63, "charge": -0.58, "hydrogen_bonds_accepted": 0, "angle_from_the_leaving_atom": 124}, {"atoms": "Si2–F3", "group": "F", "length_ang": 1.616, "bond_order": 0.62, "charge": -0.59, "hydrogen_bonds_accepted": 0, "angle_from_the_leaving_atom": 116}, {"atoms": "Si2–F4", "group": "F", "length_ang": 1.635, "bond_order": 0.58, "charge": -0.61, "hydrogen_bonds_accepted": 0, "angle_from_the_leaving_atom": 108}, {"atoms": "Si2–F7", "group": "F", "length_ang": 2.231, "bond_order": 0.19, "charge": -0.61, "hydrogen_bonds_accepted": 1, "angle_from_the_leaving_atom": 69}], "other_changing_bonds": [{"atoms": "F7–H13", "length_ang": 1.269, "bond_order": 0.3}, {"atoms": "O10–H13", "length_ang": 1.103, "bond_order": 0.53}]}, {"point": "intermediate 2", "what": "an adduct", "molecules": "Si₂H₂F₅⁻ + H₃O⁺ + 2 H₂O", "free_energy_at_25_C_kJ_per_mol": {"ωB97M-V": -9.9, "PBE0-D3(BJ)": -6.9, "r²SCAN-D4": -13.9, "LC-ωPBE-D3(BJ)": -6.9, "CCSD(T)": 0.3, "ωB97M-V in C-PCM": 5.8}, "energy_without_thermal_terms_by_ωB97M-V_kJ_per_mol": -72.0, "centre": "Si2", "centre's_charge": 1.68, "centre's_neighbours": [{"atoms": "Si2–Si5", "group": "SiH₂(F), which leaves", "length_ang": 2.338, "bond_order": 0.86, "charge": 0.78}, {"atoms": "Si2–F1", "group": "F", "length_ang": 1.646, "bond_order": 0.58, "charge": -0.59, "hydrogen_bonds_accepted": 1, "angle_from_the_leaving_atom": 123}, {"atoms": "Si2–F3", "group": "F", "length_ang": 1.706, "bond_order": 0.49, "charge": -0.64, "hydrogen_bonds_accepted": 0, "angle_from_the_leaving_atom": 86}, {"atoms": "Si2–F4", "group": "F", "length_ang": 1.633, "bond_order": 0.61, "charge": -0.6, "hydrogen_bonds_accepted": 0, "angle_from_the_leaving_atom": 125}, {"atoms": "Si2–F7", "group": "F", "length_ang": 1.741, "bond_order": 0.45, "charge": -0.61, "hydrogen_bonds_accepted": 1, "angle_from_the_leaving_atom": 93}]}, {"point": "saddle 4", "what": "Between the two ends of its descents, Si2–O9 forms, Si2–Si5 breaks and H16 moves from O9 to Si5.", "unstable_mode_per_cm": "499i", "that_mode_mostly_changes": ["Si5–H16", "O9–H16"], "free_energy_at_25_C_kJ_per_mol": {"ωB97M-V": 99.5, "PBE0-D3(BJ)": 105.4, "r²SCAN-D4": 89.9, "LC-ωPBE-D3(BJ)": 114.2, "CCSD(T)": 122.0, "ωB97M-V in C-PCM": 118.8}, "energy_without_thermal_terms_by_ωB97M-V_kJ_per_mol": 44.9, "centre": "Si2", "centre's_charge": 2.0, "centre's_neighbours": [{"atoms": "Si2–Si5", "group": "SiH₂(F), which leaves", "length_ang": 3.088, "bond_order": 0.2, "charge": 0.44}, {"atoms": "Si2–F1", "group": "F", "length_ang": 1.645, "bond_order": 0.56, "charge": -0.61, "hydrogen_bonds_accepted": 0, "angle_from_the_leaving_atom": 77}, {"atoms": "Si2–F3", "group": "F", "length_ang": 1.649, "bond_order": 0.56, "charge": -0.61, "hydrogen_bonds_accepted": 0, "angle_from_the_leaving_atom": 84}, {"atoms": "Si2–F4", "group": "F", "length_ang": 1.642, "bond_order": 0.59, "charge": -0.6, "hydrogen_bonds_accepted": 0, "angle_from_the_leaving_atom": 89}, {"atoms": "Si2–F7", "group": "F", "length_ang": 1.621, "bond_order": 0.6, "charge": -0.6, "hydrogen_bonds_accepted": 0, "angle_from_the_leaving_atom": 168}, {"atoms": "Si2–O9", "group": "OH₂", "length_ang": 1.899, "bond_order": 0.39, "charge": -0.69, "hydrogen_bonds_accepted": 1, "angle_from_the_leaving_atom": 72}], "other_changing_bonds": [{"atoms": "Si5–H16", "length_ang": 2.074, "bond_order": 0.29}, {"atoms": "O9–H16", "length_ang": 1.088, "bond_order": 0.54}]}, "the products' complex"], "barrier_at_25_C_kJ_per_mol": {"ωB97M-V": 109.4, "PBE0-D3(BJ)": 112.3, "r²SCAN-D4": 103.8, "LC-ωPBE-D3(BJ)": 121.1, "CCSD(T)": 122.0, "ωB97M-V in C-PCM": 118.8}}, "net_reaction": {"about": "That bond's reaction with the neutral reagent, between separate molecules in the continuum with no explicit water, each at 1 mol/L but for water, which is pure. Against eight measured equilibria, ωB97M-V's net reactions are 28 kJ/mol (109%) too favourable for the four in which HF replaces a borate's OH, and 6 (47%) off on average for the rest. Against the NBS tables (Wagman et al., J. Phys. Chem. Ref. Data 11, Suppl. 2, 1982), ωB97M-V in SMD hydrates a lone HF 14 kJ/mol (43%) too weakly, and a water 4 kJ/mol (16%) too strongly, which by itself makes the side with HF too high.", "smiles": "F + F[SiH2][Si](F)(F)F >> F[SiH3] + F[Si](F)(F)F", "free_energy_at_25_C_kJ_per_mol": {"ωB97M-V": -148.4, "PBE0-D3(BJ)": -129.9, "r²SCAN-D4": -148.9, "LC-ωPBE-D3(BJ)": -132.6, "CCSD(T)": -150.8, "ωB97M-V in C-PCM": -150.5}, "energy_without_thermal_terms_by_ωB97M-V_kJ_per_mol": -142.3}, "other_saddles_or_held_points": {"about": "These are the structures' own B3LYP-D4 energies, with no thermal terms, above the reactants' complex. None is on the paths above.", "list": [{"between": ["intermediate 2", "a side reaction's product"], "is_a_saddle": true, "energy_kJ_per_mol": 5.1, "changing_bonds_ang": ["Si–F 2.30", "Si–F 2.45"]}, {"between": ["intermediate 1", "an intermediate with the bond broken and a new group on the centre"], "is_a_saddle": false, "energy_kJ_per_mol": 113.3, "changing_bonds_ang": ["Si–Si 3.82"]}]}, "starts_in_the_search": 7997, "series": ["SiF₃ bound to a substituted Si, in which what changes is the group that leaves", "SiF₃–SiH₂F with each etchant"], "structures_ang": {"the separate cluster": ["F 0.903 0.732 1.938", "Si 1.133 0.135 0.444", "Si -1.011 -0.146 -0.468", "F -1.952 -1.078 0.429", "F -0.972 -0.822 -1.917", "F -1.810 1.228 -0.644", "H 1.898 1.122 -0.343", "H 1.810 -1.171 0.560"], "the reactants' complex": ["F 2.506 1.012 -2.023", "Si 1.432 -0.125 -1.631", "F 0.022 0.520 -2.045", "F 1.714 -1.256 -2.741", "Si 1.720 -0.804 0.568", "F 2.260 -2.363 0.443", "F -0.513 -2.118 -1.049", "O 0.945 1.535 0.522", "O -2.449 -0.928 -0.186", "O -1.745 1.438 0.998", "H 0.508 -0.919 1.391", "H 2.861 -0.123 1.209", "H -1.316 -1.633 -0.676", "H -0.014 1.586 0.755", "H 1.413 2.077 1.175", "H -2.201 -0.080 0.264", "H -2.924 -1.451 0.479", "H -2.235 2.180 0.605", "H -1.982 1.454 1.940"], "saddle 1": ["F 1.145 -1.550 -0.343", "Si 0.847 -0.347 -1.417", "F 2.461 -0.192 -1.821", "F 0.400 -1.231 -2.728", "Si 0.332 1.887 -1.840", "F -0.167 2.082 -3.402", "F 1.268 0.926 0.439", "O -1.264 -1.732 1.750", "O -1.044 -0.600 -0.681", "O 0.498 0.103 2.498", "H -0.796 2.410 -1.029", "H 1.506 2.781 -1.712", "H 0.058 0.805 3.008", "H -2.151 -1.706 2.146", "H -0.967 -2.654 1.831", "H -1.140 -1.062 0.198", "H -1.667 0.145 -0.670", "H 0.875 0.535 1.466", "H -0.192 -0.599 2.308"], "intermediate 1": ["F -1.494 -0.057 2.391", "Si -0.202 -0.257 1.323", "F 1.307 -0.162 0.452", "F -0.755 1.100 0.419", "Si -1.188 -1.894 -0.061", "F -2.230 -1.244 -1.173", "F 0.498 -1.430 2.331", "O 0.690 1.096 2.473", "O 1.544 0.273 -2.079", "O -0.510 1.596 -2.188", "H -2.024 -2.890 0.671", "H -0.229 -2.681 -0.890", "H -1.203 1.169 -2.718", "H 2.328 0.813 -2.289", "H 1.661 1.035 2.501", "H 0.634 0.880 -2.220", "H 0.385 1.096 3.397", "H -0.776 1.484 -1.245", "H 1.564 0.074 -1.096"], "saddle 2": ["F -1.625 1.325 1.628", "Si -1.586 -0.145 0.873", "F -2.922 0.188 -0.032", "F -2.302 -1.007 2.063", "Si -0.438 2.002 -0.956", "F 0.591 2.828 0.087", "F -1.157 -1.415 -0.085", "O 0.112 -0.296 1.591", "O 0.859 -0.646 -1.820", "O 1.998 -1.606 0.310", "H 0.077 2.488 -2.294", "H -1.709 2.792 -0.852", "H 1.370 -1.090 -1.063", "H 0.253 -1.315 -2.194", "H 0.847 -0.819 1.142", "H 0.237 0.128 -1.356", "H 0.492 0.475 2.046", "H 1.994 -2.572 0.426", "H 2.909 -1.316 0.486"], "the products' complex": ["F 0.047 -2.578 -0.089", "Si 0.381 -1.193 -0.951", "F 1.635 -1.897 -1.791", "F -0.756 -1.496 -2.123", "Si -1.100 0.224 2.954", "F 0.498 -0.090 2.712", "F -0.630 -0.251 -0.020", "O 0.868 0.402 -1.787", "O -0.839 2.314 -2.075", "O 1.724 -0.743 0.358", "H -1.855 -0.968 2.529", "H -1.436 1.434 2.181", "H -0.919 2.849 -1.269", "H 1.349 0.318 -2.627", "H 0.173 1.142 -1.884", "H 2.444 -1.386 0.470", "H -1.736 1.983 -2.243", "H -1.227 0.458 4.407", "H 1.377 -0.524 1.249"], "saddle 3": ["F 1.102 -1.561 0.172", "Si -0.388 -1.946 -0.307", "F -0.827 -3.250 0.540", "F -0.029 -2.679 -1.723", "Si -2.039 -0.387 -0.710", "F -2.449 -0.373 -2.299", "F -0.953 -0.872 1.565", "O 1.569 1.898 0.160", "O 0.587 0.438 -2.081", "O 0.400 0.944 2.270", "H -3.288 -0.784 -0.020", "H -1.651 0.991 -0.366", "H -0.219 0.088 1.953", "H 2.537 1.834 0.216", "H 1.385 2.846 0.047", "H 1.322 -0.087 -2.430", "H 0.978 0.945 -1.340", "H 1.078 0.628 2.893", "H 0.884 1.327 1.459"], "intermediate 2": ["F 1.662 -1.569 -0.612", "Si 2.049 -0.421 0.502", "F 2.611 -1.621 1.577", "F 3.562 0.156 0.293", "Si 0.614 0.212 2.236", "F -0.358 1.491 1.853", "F 1.451 0.804 -0.580", "O -2.524 1.442 0.040", "O -0.904 -1.892 -1.832", "O -0.890 0.655 -1.744", "H 1.363 0.645 3.441", "H -0.315 -0.884 2.602", "H 0.008 0.810 -1.342", "H -1.937 1.588 0.805", "H -2.922 2.307 -0.151", "H -0.010 -2.063 -1.480", "H -0.906 -2.270 -2.726", "H -1.586 0.983 -1.051", "H -0.967 -0.372 -1.829"], "saddle 4": ["F 0.272 1.206 -1.037", "Si 1.556 1.373 -0.022", "F 2.475 1.317 1.345", "F 1.252 2.973 0.188", "Si -0.760 0.748 1.924", "F -2.202 0.396 1.083", "F 2.747 1.386 -1.121", "O -0.012 -1.901 -1.678", "O 1.434 -0.515 0.142", "O -2.253 -1.044 -1.217", "H -0.994 2.191 2.279", "H -1.040 0.085 3.247", "H -1.036 -1.517 -1.469", "H 2.195 -0.954 0.572", "H -2.889 -1.770 -1.103", "H 0.665 -0.352 0.894", "H 0.617 -1.429 -1.065", "H -2.265 -0.533 -0.374", "H 0.237 -1.658 -2.588"]}, "run_times": ["search by a learned potential (OrbMol-v2) plus a model of solvation, 2 runs (11 to 19 atoms): 238 to 1,468 s each on 16 vCPUs (AMD EPYC).", "convergence of saddles, with the descents to their ends, by B3LYP-D4 in C-PCM water, in PySCF, 6 runs (19 atoms): 436 to 1,654 s each on 8 vCPUs (AMD EPYC, Intel Xeon).", "relaxation of the lowest candidates by B3LYP-D4 in C-PCM water, in PySCF, 6 runs (19 atoms): 26 to 611 s each on 8 vCPUs (AMD EPYC, Intel Xeon).", "vibrations by B3LYP-D4 in C-PCM water, in PySCF, 9 runs (19 atoms): 298 to 406 s each on 16 vCPUs (AMD EPYC, Intel Xeon).", "def2-TZVPD single points in PySCF, in four functionals in SMD water, and in ωB97M-V also in C-PCM and a vacuum, 14 runs (2 to 19 atoms): 11 to 739 s each on 4 vCPUs (AMD EPYC, Intel Xeon).", "search by a learned potential (OrbMol-v2) plus a model of solvation, 4 runs (2 to 8 atoms): 11 to 53 s each on 4 vCPUs (AMD EPYC, Intel Xeon).", "relaxation of the lowest candidates by B3LYP-D4 in C-PCM water, in PySCF, 5 runs (2 to 11 atoms): 12 to 117 s each on 4 vCPUs (AMD EPYC, Intel Xeon).", "vibrations by B3LYP-D4 in C-PCM water, in PySCF, 5 runs (2 to 11 atoms): 7 to 113 s each on 4 vCPUs (AMD EPYC)."]}